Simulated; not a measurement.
{"step": "Ru(C2H5)Cp(CO)2* → Ru(C2H5)(CO)2* + (Cp)*", "covered_by": "H*, 20 in the cell, or 11.8 a nm²", "abbreviations": {"Cp": "cyclopentadienyl, C5H5"}, "face": "Ru(10-15)", "about": "Part of a network of reactions for the thermal atomic layer deposition of Ru on itself. The slab was cut from the crystal at rev-vdW-DF2's lattice (a = 2.711, c = 4.276 Å), and is 7.2 Å thick, with its lowest 50% of atoms held. It has narrow (0001) terraces, between steps of both close-packed sorts. In rev-vdW-DF2's tests of this slab with Cl, CO and an adatom, a finer k-mesh than the energies' moved an energy of adsorption by up to 0.01 eV (0.6%), a wider cell (where the site was the same) by 0.01 eV (0.6%), and more held layers by 0.13 eV (7.0%), where the percentages are of those energies' mean size.", "method": "Plane-wave PAW DFT in our DFT code. rev-vdW-DF2 made the structures and vibrations, from starts that learned potentials proposed, and r²SCAN+rVV10, optB88-vdW and RPBE are single points on those structures. optB88-vdW is close kin to rev-vdW-DF2, so their agreement shows little. RPBE has no dispersion, so it binds large fragments too weakly, to the slab and to each other. A star marks what is adsorbed. Energies are electronic, with no zero-point energy unless they say so. PET-MAD ran with D3 dispersion. The slab is Ru100, with its lowest 50 atoms held, in a cell of 1.69 nm² by 25 Å, with a dipole correction. Its k-mesh is 2×2 shifted for structures and 2×2 shifted for energies, which are extrapolated from a Gaussian smearing of 0.2 eV. Each energy had a search for lower electronic states. rev-vdW-DF2's also tested for a magnet, and the other methods have spin only where it found one. In a bond or a structure the slab's atoms are marked (s) and the layer's (l), and z is from the slab's highest atom under the layer alone. Atoms count as bonded within 1.22 times the sum of their covalent radii plus 0.1 Å, and hollows of different stacking aren't told apart. Wavenumbers are with the slab held still, so by the reduced mass the stretch of a bond to one of its atoms is too low, by up to about half where that atom is much the lighter. The layer is held still too, so the stretch of a heavy atom's bond to one of its light atoms can be several times too low. The layer's copies are spectators, and whatever the equation names is added to them. Every structure has that same count, which stay whole on the slab but are arranged anew, and its energy is taken against the layer alone, as its own search arranged it, which needn't be the lowest way. What is added can squeeze the spectators into the rest of a small cell, which can cost more than on a wide face at this coverage. Only a metal atom that is added, bare or in a complex, may bond to spectators, and not if one of its ligands is their like. Any other bond to one counts as another species, and so as another step. Whether such a layer would form, or last at a process's temperature, isn't tested here. Each reactant and product is at its lowest found, in a cell of its own with the whole layer. But Ru(C2H5)Cp(CO)2* was sought by landing the free molecule, so a lower form may lie behind a barrier. A path may pass through such a form, and the values still count from the given one.", "the_layer_alone_in_rev-vdW-DF2": {"copies_by_their_bonds": {"H to 3 Ru": 10, "H to 2 Ru": 10}}, "search": "The learned potential PET-MAD began 64 scans, tried tops in 224 further arrangements of the spectators, and refined the lowest. DFT tried 3 of its lowest paths, and a lower one may exist. Moves between sites, of the spectators too, are taken to be faster than the step.", "known_errors": ["Against 15 barriers of small molecules on Ru, Rh, Ir and NiAl, derived from measurements (three are those of functionals that match molecular beams, one of them RPBE), the mean absolute error was 0.41 eV (46% of the mean size) in rev-vdW-DF2, 0.50 (55%) in r²SCAN+rVV10, 0.35 (39%) in optB88-vdW and 0.16 (18%) in RPBE. On average rev-vdW-DF2 put the 7 from the gas 0.56 eV (77%) too low, the 5 splittings on the surface 0.29 eV (31%) too low and the 3 recombinations 0.28 eV (22%) too high. In rev-vdW-DF2, 29 differences between them of over 0.2 eV (0.87 on average) were 58% off, and 86% had the right sign. So rev-vdW-DF2 missed our pass mark (0.2 eV and 25%, with differences under 50% off and 85% right in sign). RPBE met it. Trends between faces are barely tested. No measured case had a halogen, a precursor or a large ligand, or was on Mo or a silicide.", "In all 26 whole reactions that were checked against tabulated enthalpies (of metal halides, carbonyls and RuO₄), all four methods put the way from the gaseous precursor to the film too far uphill, by a mean 1.6 to 1.9 eV a molecule (47% to 57% of the mean size). Their spread doesn't show this error, and how it's shared among the steps is unknown.", "That check is of clean faces. Among spectators only two values were checked, water's binding among O on Ru and CO's barrier to burning among O on Rh (with 0.44 of a layer, against the measured 0.5), and the mean absolute error was 0.18 eV (20% of the mean size) in rev-vdW-DF2, 0.33 (37%) in r²SCAN+rVV10, 0.18 (21%) in optB88-vdW and 0.27 (30%) in RPBE. These are too few for a pass.", "A lower arrangement may exist. A fragment that is no step's reactant has seldom had such a start.", "Of 161 random states and tops on covered faces, a search twice as long from another seed found one lower by over 0.1 eV for 29 (18%), by 1.12 eV at most, and only a higher one for 25. It found one for 1 of the 2 that had none.", "In 14 random cases with no spin in the narrower cells, VASP's r²SCAN+rVV10 gave the saddles' heights over their two ends within 0.008 eV of this program's on average (1.0% of their mean size), and 0.04 eV at worst."], "outcome": "The top is a saddle that was converged on DFT's forces, with a negative curvature along its mode. DFT relaxations from its two sides gave the structures before and after it. Those could stop at 0.05 eV/Å, so either may be a shelf and no true minimum. It's the highest point of a path of several stages, not all of which DFT followed. The reactants are still whole on both sides of this saddle, so it only changes how they're bound. A further search went on from there towards the products, and its top lies 0.40 eV lower in rev-vdW-DF2.", "top_above_the_reactants_eV": {"covered": {"rev-vdW-DF2": 1.13, "r²SCAN+rVV10": 1.23, "optB88-vdW": 1.18, "RPBE": 1.29, "range": "0.16 eV, 13% of their mean size (0.10 eV without RPBE)"}}, "top_above_the_free_molecule_eV": {"covered": {"rev-vdW-DF2": -1.02, "r²SCAN+rVV10": -1.47, "optB88-vdW": -0.82, "RPBE": 1.88, "range": "3.35 eV, 258% of their mean size (0.65 eV without RPBE)", "signs": "differ, but only by RPBE's"}}, "entrance": "PET-MAD pressed the molecule through the layer onto the slab and lifted it off in several ways, and DFT relaxed only the highest point of the lowest one or two, with the height of its centre held and springs that keep its bonds from stretching far, which can raise it. A point whose layer then moved by over 0.8 Å is passed over, so the easiest way in may be lower. It lay 2.0 Å from the slab, and at -0.63 eV against the free molecule in rev-vdW-DF2. So no clear barrier over the gas was seen, but the potential may hide one further in. The layer moved by up to 0.6 Å in that relaxation, so a point further in may lie higher.", "rates": {"about": "By transition-state theory, at kT/h over the highest in free energy of the top and the two sides, with no tunnelling, diffusion or count of equivalent paths. Where two fragments meet, a constant is per site, and is to be multiplied by both coverages. The adsorbate's atoms vibrate harmonically on a rigid slab, with imaginary modes and those under 50 cm⁻¹ raised to that, which understates the entropy of what is loosely bound. They leave out the layer's own vibrations and the entropy of its arrangements. The products apart have no energy here, so no rise to them is counted.", "°C": [200, 300, 400], "forward": {"rev-vdW-DF2_zero_point_change_to_the_top_eV": -0.05, "rev-vdW-DF2_prefactor_over_the_top_at_300_°C_per_s": "3.3e+12", "log10_rate_constant_per_s": {"rev-vdW-DF2": [1.0, 3.1, 4.5], "r²SCAN+rVV10": [-0.1, 2.2, 3.7], "optB88-vdW": [0.5, 2.6, 4.2], "RPBE": [-0.7, 1.6, 3.3], "range": [1.7, 1.5, 1.2], "range_without_RPBE": [1.1, 0.9, 0.8]}}, "from_the_gas": {"about": "Of an ideal gas that is trapped at every collision, and then either leaves or takes this step, on 15 sites a nm². It assumes a free way to where the path begins, which may be a ready hole in the layer, so the real chance may be orders of magnitude lower.", "collisions_per_site_and_s_at_10_Pa": [5100.0, 4600.0, 4300.0], "log10_chance_per_collision_if_the_way_in_is_free": {"rev-vdW-DF2": [0.0, 0.0, 0.0], "r²SCAN+rVV10": [0.0, 0.0, 0.0], "optB88-vdW": [0.0, -0.1, -0.6], "RPBE": [-26.6, -23.1, -20.6], "range": [26.6, 23.1, 20.6], "range_without_RPBE": [0.0, 0.1, 0.6]}}}, "in_rev-vdW-DF2": {"apart": {"Ru(C2H5)Cp(CO)2*": "Ru to 3 Ru; C to 1 Ru (×3); O to 1 Ru"}, "along_the_path": {"before": {"eV_against_the_top_on_the_structures_mesh": -0.25, "parting_Ru1–C15_Å": 2.23, "bonded": "Ru to 3 Ru; C to 1 Ru; H to 1 Ru; C to 2 Ru; O to 1 Ru (×2); C to 3 Ru"}, "top": {"eV_against_the_top_on_the_structures_mesh": 0.0, "parting_Ru1–C15_Å": 2.19, "bonded": "Ru to 3 Ru; C to 1 Ru; C to 2 Ru; O to 1 Ru (×2); C to 3 Ru"}, "after": {"eV_against_the_top_on_the_structures_mesh": -0.25, "parting_Ru1–C15_Å": 2.2, "bonded": "Ru to 4 Ru; C to 1 Ru (×2); C to 2 Ru; O to 1 Ru (×2); C to 3 Ru"}}, "at_the_top": {"bonds_to_the_slab_Å": {"Ru1–Ru(s)": [2.62, 2.71, 2.96], "C11–Ru(s)": [2.27], "C19–Ru(s)": [2.03, 2.34], "O20–Ru(s)": [2.23], "C21–Ru(s)": [2.13, 2.3, 2.33], "O22–Ru(s)": [2.17]}, "own_bonds_Å": {"Ru1–C2": 2.21, "C2–C5": 1.51, "C9–C11": 1.46, "Ru1–C13": 2.5, "C11–C13": 1.45, "Ru1–C15": 2.19, "C13–C15": 1.42, "Ru1–C17": 2.31, "C9–C17": 1.4, "C15–C17": 1.45, "Ru1–C19": 1.96, "C19–O20": 1.23, "Ru1–C21": 2.08, "C21–O22": 1.26}, "bader_charge_e": -0.86, "bader_charges_e": {"Ru1": 0.64, "C2": -0.1, "C5": 0.03, "C9": -0.06, "C11": -0.15, "C13": -0.08, "C15": -0.11, "C17": -0.11, "C19": 0.51, "O20": -1.07, "C21": 0.37, "O22": -1.07}, "work_function_eV": {"the_layer_alone": 5.53, "with_it": 4.63}, "wavenumbers_cm-1": "66i 57 73 78 106 127 146 159 169 172 178 210 220 267 270 279 289 318 332 364 406 419 427 456 471 546 572 625 665 760 792 801 808 874 885 935 948 951 966 1013 1035 1040 1078 1152 1216 1244 1284 1333 1337 1354 1381 1397 1409 1428 1433 1523 2877 2904 2956 2980 3013 3036 3085 3128 3140 3151", "to_the_nearest_spectators_Å": ["H6–H(l) 2.27", "O22–H(l) 2.41", "H10–H(l) 2.46"], "structure_Å": "Ru1 0.00 0.00 1.74; C2 0.13 1.71 3.14; H3 -0.63 1.48 3.89; H4 1.13 1.57 3.57; C5 -0.04 3.14 2.69; H6 0.74 3.48 2.00; H7 -1.02 3.34 2.23; H8 0.02 3.80 3.58; C9 1.64 -2.07 2.26; H10 2.59 -2.33 1.77; C11 0.40 -2.82 2.14; H12 0.42 -3.93 2.13; C13 -0.55 -2.11 2.97; H14 -1.58 -2.41 3.14; C15 0.11 -1.05 3.65; H16 -0.29 -0.50 4.50; C17 1.48 -1.02 3.18; H18 2.28 -0.36 3.53; C19 -1.83 0.69 1.55; O20 -2.68 1.35 2.15; C21 1.21 1.19 0.54; O22 2.24 1.72 1.03; Ru(s) -0.49 1.73 -0.61; Ru(s) 0.74 -0.62 -0.79; Ru(s) -1.81 -0.53 -0.07; Ru(s) -0.46 -2.79 0.04; Ru(s) -3.14 1.90 0.04; Ru(s) 2.02 1.60 -1.61; Ru(s) 3.89 2.67 0.00; H(l) -0.24 3.48 -0.05; H(l) 4.63 1.39 1.10; H(l) 2.35 -4.43 0.51"}}, "notes": ["Ru(C2H5)Cp(CO)2* is bound differently on the clean face (Ru to 4 Ru; C to 1 Ru (×4); O to 1 Ru (×2); C to 3 Ru), so the two faces' values are of unlike states.", "The clean face's top is no saddle.", "The two faces' tops are bound in unlike ways, so their difference includes a change of path.", "In RPBE the reactant lies above the free molecule at this structure, so barriers and rates from that state mean little there."], "run_times": ["a search for a fragment's layers with the learned potential PET-MAD (140 atoms): 1,670 s on 16 vCPUs (AMD EPYC).", "anneals by molecular dynamics, and relaxations with a learned potential, and not DFT (120 atoms): 63 s on one shared H100.", "relaxations with a learned potential, and not DFT (120 atoms): 1 s on one shared H100.", "rev-vdW-DF2 relaxation of a slab in our DFT code, 4 runs (120 atoms): 158 to 213 s each on 16 vCPUs (AMD EPYC).", "rev-vdW-DF2 single point on a slab in our DFT code, with a search for lower electronic states, 4 runs (120 to 142 atoms): 68 to 840 s each on 16 vCPUs (AMD EPYC).", "a search for a fragment's poses with the learned potential PET-MAD (122 atoms): 2,779 s on 16 vCPUs (AMD EPYC).", "a search for a step's saddles with the learned potential PET-MAD, 3 runs (122 to 142 atoms): 2,729 to 8,868 s each on 16 vCPUs (AMD EPYC, Intel Xeon).", "a search for a fragment's poses among spectators with the learned potential PET-MAD (142 atoms): 1,395 s on 16 vCPUs (Intel Xeon).", "rev-vdW-DF2 search for a saddle and its ends in our DFT code, with the learned potential PET-MAD choosing the steps, 2 runs (142 atoms): 3,595 to 3,626 s each on 16 vCPUs (AMD EPYC, Intel Xeon).", "r²SCAN+rVV10 single point on a slab in our DFT code, with a search for lower electronic states, 2 runs (120 to 142 atoms): 395 to 900 s each on 16 vCPUs (AMD EPYC, Intel Xeon).", "optB88-vdW single point on a slab in our DFT code, with a search for lower electronic states, 2 runs (120 to 142 atoms): 85 to 140 s each on 16 vCPUs (AMD EPYC, Intel Xeon).", "RPBE single point on a slab in our DFT code, with a search for lower electronic states, 2 runs (120 to 142 atoms): 63 to 204 s each on 16 vCPUs (AMD EPYC, Intel Xeon).", "rev-vdW-DF2 force constants of an adsorbate by finite differences in our DFT code, 4 runs (142 atoms): 1,158 to 2,141 s each on 16 vCPUs (AMD EPYC, Intel Xeon)."]}